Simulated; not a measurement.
{"formula": "Bi2CuIrO8", "space_group": "Cmmm", "property": "magnetic ground state among collinear orders", "method": {"name": "r²SCAN", "program": "The DFT code, and the DFT code for spin–orbit coupling, in r²SCAN's locally collinear form", "known_error": "On oxides and halides that come out as metals without a U in our tests, it told rightly whether a magnet has a net moment or is an antiferromagnet in 25 of 44, and gave moments to 32 of 38 that have no magnetic order. Its competing phases and elements may have used any of our builds. Put on one zero, their energies agreed within 0.13 meV per atom in nine of ten, but about one magnetic run in fifty ended in another state."}, "notes": ["The moments are spins alone, and a site's is that within a sphere whose radius is about 0.4 of its atom's shortest bond. That holds only a third to three quarters of a 4d or 5d ion's spin.", "A label such as O3 counts that element's sites, in the structure's order.", "The values with spin–orbit coupling rest on a further run, with no atom moved and the spins started along c. All the others leave it out.", "r²SCAN binds monovalent Cu in oxides too weakly against divalent Cu and the metal, by about 0.1 eV for each Cu atom in our test against measurement. So it makes Cu₂O unstable against CuO and Cu, though the real one is stable.", "Without a U, r²SCAN can turn an insulating oxide or halide with moments into a metal.", "The magnetic orders were compared without spin–orbit coupling, which is strong on Ir, and can change which is lowest.", "r²SCAN can give a metal moments that are too large, or that the real one lacks, and can choose the wrong order."], "caution": "Some of these results are doubtful; see the notes after them.", "values": {"magnetic_order": "ferromagnetic", "kind_of_order_is_decided_in_this_method": true, "net_moment_μB_per_formula_unit": 2.13, "magnetisation_T": 0.17, "site_moments_μB": {"Cu": 0.55, "Ir": 0.61, "O3": 0.1, "O2": 0.1, "O1": 0.04}, "spin_polarisation_at_fermi_level_percent": -69, "with_spin_orbit": {"sizes_of_spin_moments_μB": {"Cu": 0.57, "Ir": 0.54}, "net_spin_moment_μB_per_formula_unit": 1.99}, "without_it_on_the_same_k_points": {"sizes_of_spin_moments_μB": {"Cu": 0.57, "Ir": 0.61}, "net_spin_moment_μB_per_formula_unit": 2.18}, "list_of_orders": [{"order": "parallel spins", "energy_meV_per_magnetic_atom": 0}, {"order": "spins opposed in all of the Cu–Ir pairs at 3.39 Å and half of the Cu–Cu pairs at 4.69 Å", "energy_meV_per_magnetic_atom": 9.4}, {"order": "Cu opposed to Ir (spins opposed in all of the Cu–Ir pairs at 3.39 Å and none of the Cu–Cu pairs at 4.69 Å)", "energy_meV_per_magnetic_atom": 10.8}]}, "structure": {"cell": {"a": 6.575, "b": 6.682, "c": 6.776}, "sites": [["Bi", "4k", 0, 0, 0.2446], ["Cu", "2b", 0.5, 0, 0], ["Ir", "2c", 0.5, 0, 0.5], ["O", "4g", 0.2094, 0, 0], ["O", "4h", 0.2094, 0, 0.5], ["O", "8n", 0, 0.3199, 0.2672]], "relaxed_in": "r²SCAN", "starting_structure": "a calculated one from the Alexandria database"}, "ground_state": {"method": "r²SCAN", "program": "The DFT code, and the DFT code for spin–orbit coupling, in r²SCAN's locally collinear form", "energy_above_hull_meV_per_atom": 90}, "notes_on_the_results": {"notes": ["By their coarse meshes of k-points, the list's energies can be several meV off.", "The polarisation is averaged over about 0.1 eV, and is negative since it favours the minority spin.", "The crystal's relaxation began in space group P-1 with 12 atoms in the primitive cell, and ended within 0.03 Å of the higher symmetry of space group Cmmm.", "This is the lowest state found from 12 collinear starts. The list's distances and energies, per Cu or Ir atom, are from rougher runs with fewer k-points, on the structure relaxed from parallel spins. With the two compared states relaxed and with the full k-points, the best other state lies 7.7 meV per Cu or Ir atom higher. The list leaves out further states, from +13.5 up.", "With spin–orbit coupling, Ir's spin density can point many ways within each atom, and r²SCAN has no unique form for that. The run with it takes the locally collinear form, which follows the spin's direction at each point. The gap and Ir's spin can depend strongly on that choice, and on the code. The projected form, which is the DFT code's default and takes only the spin along one axis, tends to give narrower gaps, and the multicollinear form wider ones. None is known to be the most accurate.", "The integral of the spin density's size, whatever its direction, is 2.21 μB per formula unit with the coupling and 2.38 without it."]}}